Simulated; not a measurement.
{"formula": "SrHg2In2", "space_group": "I4/mmm", "property": "optical response and colour of a metal", "method": {"name": "r²SCAN", "program": "dft", "known_error": "In our tests on 21 metals, its reflectance near 633 nm missed the measured one by 4 percentage points in the median, but by 19 to 28 in copper, TiN and AuAl₂, and in an earlier test by 38 in VN."}, "notes": ["The spectrum is that of independent particles, without local fields or spin–orbit coupling. The free electrons' damping isn't calculated, but taken as 0.1 eV. The transitions between bands are smeared by 0.1 eV, and their lifetimes, which would smooth peaks and dips, are left out.", "A reflectance is a flat surface's at normal incidence, and the colour is that of its mirror reflection in daylight. They and ε are means over polarisations. The film is free-standing and has that mean ε, and the sunlight is AM1.5G. The sphere is far smaller than the wavelength, and a value for a range is a mean over photon energy. The dip is the lowest clear local minimum from 390 to 750 nm, and its place is only rough.", "The lowest plasmon is taken as the first energy at which ε₁ rises through zero with an ε₂ under 2, or under 5 if that zero is sharp. The strongest peak of energy loss can lie far higher. Over 8 eV ε₁ often grazes zero, so the plasmon can be many eV wide, and another zero could have counted. Its energy hasn't been tested against measurement."], "structure": {"cell": {"a": 4.632, "c": 12.716}, "sites": [["Sr", "2a", 0, 0, 0], ["Hg", "4e", 0, 0, 0.3908], ["In", "4d", 0, 0.5, 0.25]], "relaxed_in": "r²SCAN", "starting_structure": "a calculated one from the Materials Project"}, "values": {"unscreened_plasma_energy_of_free_electrons_eV": 5.83, "least_unscreened_plasma_energy_over_polarisations_eV": 5.2, "polarisation_of_plasmon_and_onset": "across c", "lowest_plasmon_eV": 9.42, "interband_onset_eV": null, "reflectance_percent": {"450 nm": 58, "550 nm": 62, "633 nm": 62, "650 nm": 63}, "permittivity_at_633_nm": {"ε1": -6.3, "ε2": 20}, "dip_in_reflectance": {"wavelength_nm": 410, "reflectance_percent": 58}, "interband_ε2": {"0.5 eV": 29, "0.75 eV": 19, "1 eV": 18, "1.25 eV": 23, "1.5 eV": 30, "2 eV": 19, "3 eV": 13, "5 eV": 3.1}, "plasmonic_quality_−ε1/ε2_at_633_nm": 0.31, "colour_CIELAB": {"L*": 82, "a*": -2, "b*": 2, "C*": 2}, "sunlight_absorbed_by_an_opaque_piece_percent": 35, "daylight_through_a_10_nm_film_percent": 22, "width_of_hyperbolic_range_eV": 0.0, "absorption_of_a_small_sphere_in_water_um2_per_um3": {"400 to 700 nm": 16, "700 to 1350 nm": 5.1}, "mean_interband_ε2_from_800_to_2500_nm": 23}, "ground_state": {"method": "r²SCAN", "program": "dft", "energy_above_hull_meV_per_atom": 0, "magnetic_order": "none"}, "notes_on_the_results": {"notes": ["The free electrons' plasma energy is 5.83 eV (6.1 across c and 5.2 along c). The plasmon is given for light polarised across c, where the crystal conducts best. That polarisation's ε₁ first rises through zero at 1.21 eV, but with an ε₂ of 26 that is too damped to count as a plasmon. The lowest zero that is sharp, or has little loss, is the plasmon at 9.42 eV.", "Up to 8 eV, the mean ε₂ of the transitions between bands has a local peak of 32 at 1.4 eV. For light polarised across c, the ε₂ of the transitions between bands is already over 1 at 0.3 eV, the lowest energy that is looked at, so no onset is given. A clear window, in which it stays under 1 just above the plasmon, is looked for only where the plasmon lies under 5 eV.", "At 633 nm, depending on the polarisation, it reflects 63% across c and 59% along c, a contrast of 4 points.", "The absorption of a small sphere of it in water has no strong, clear peak between 0.5 and 5 eV, but rises to 133 μm² per μm³ by 5 eV. The sphere's plasmon needs ε₁ near −3.5 and a small ε₂.", "From 1.34 eV to 1.88 eV, ε₁ is negative for one polarisation and positive for another, and that is the widest of several such stretches. But to count as hyperbolic it has to be larger in size than ε₂ in both, and no such range is 0.05 eV wide. Within that stretch it comes nearest at 1.49 eV, where ε is −15 + 36i across c and 7.9 + 21i along c."]}, "run_times": {"this_property": ["r²SCAN single point with independent-particle optics (5 atoms, 512 k-points, 43 empty bands): 12 min on 4 vCPUs (AMD EPYC)."]}}